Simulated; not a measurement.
{"formula": "KAgF3", "space_group": "Pnma", "property": "electric field gradients and quadrupole couplings", "method": {"name": "r²SCAN", "program": "dft", "known_error": "In our tests on 74 crystals, none a known magnet or with a U, 83 quadrupole couplings lay typically 10% from the measured ones, but small ones can be far off, and in four salts with nearly degenerate d orbitals Fe's Mössbauer splittings were mostly 1.6 to 3 times too large."}, "notes": ["The gradients are for atoms at rest. Vzz is the tensor's principal value of largest size. A coupling is the size of eQVzz/h, for the isotope's tabulated quadrupole moment Q (Stone, IAEA, INDC(NDS)-0833, 2021). A site's number counts its element's sites in the structure's order.", "The gradients are those of the magnetic state, whose order, uneven filling of the orbitals or slight distortion can give a site a gradient or an asymmetry that the structure's symmetry forbids. Where it makes a site's atoms differ, the largest is given. An NQR line leaves out the hyperfine field of that order, which would split it.", "The remaining notes are on the crystal's structure and ground state.", "r²SCAN can choose the wrong magnetic order, or give one to a crystal that really has none."], "caution": "Some of these results are doubtful; see the notes after them.", "values": {"sites": {"K": {"Vzz_1e21_V_per_m2": -1.03, "asymmetry": 0.94, "Vzz_axis": "at 41° to its shortest bond (to F)", "isotope": "39K", "quadrupole_coupling_size_MHz": 1.5, "highest_NQR_line_MHz": 0.852}, "Ag": {"Vzz_1e21_V_per_m2": -12.6, "asymmetry": 0.03}, "F1": {"Vzz_1e21_V_per_m2": 15.7, "asymmetry": 0.07}, "F2": {"Vzz_1e21_V_per_m2": 12.8, "asymmetry": 0.04}}}, "structure": {"cell": {"a": 6.212, "b": 8.339, "c": 6.179}, "sites": [["K", "4c", 0.0402, 0.25, 0.4916], ["Ag", "4a", 0, 0, 0], ["F", "4c", 0.4783, 0.25, 0.5699], ["F", "8d", 0.2292, 0.5385, 0.6917]], "relaxed_in": "r²SCAN", "starting_structure": "a calculated one from the Materials Project"}, "ground_state": {"method": "r²SCAN", "program": "dft", "energy_above_hull_meV_per_atom": 0, "magnetic_order": "antiferromagnetic"}, "notes_on_the_results": {"notes": ["Where the asymmetry is near 1, Vzz's sign and axis say little.", "The remaining notes are on the crystal's structure and ground state.", "Against the structure on which the magnetic orders were first compared, the lowest one's relaxation strains the crystal by up to 2.6% and shifts atoms by up to 0.14 Å.", "Without a U, the gap in r²SCAN of a compound with moments on an open d shell can be several times too narrow."]}, "run_times": {"this_property": ["r²SCAN single point with electric field gradients (20 atoms, 280 k-points, spin-polarised): 36 s on 16 vCPUs (AMD EPYC)."]}}